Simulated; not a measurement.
{"formula": "Pb2TiO(SeO3)2ClF", "space_group": "P2_1", "property": "Raman spectrum", "method": {"name": "harmonic modes at Γ, from force constants, Born charges and Raman tensors by perturbation theory in r²SCAN, with Placzek's formula for a powder's areas at 532 nm and 300 K, off resonance", "program": "The DFT code, with our own scripts for the modes, their symmetries and their areas", "known_error": "In our tests on 40 insulators, half of 110 measured Raman lines were met within 1.4%, and nine in ten within 7%; the line of largest area was the one that is measured strongest in 8 of 10 crystals (whose spectra we took from memory), and no efficiency was set against a measured one."}, "notes": ["Strongest means of largest area. Widths aren't calculated, and a narrow line may stand taller.", "Only a few kinds of bond are examined in naming a mode's motion, so it may also stretch others.", "The vibrations are calculated without spin–orbit coupling, which can shift them with such heavy atoms.", "Stability away from Γ wasn't calculated.", "The remaining notes are on the crystal's structure and ground state.", "The gap in r²SCAN is typically 20 to 30% too narrow, by our tests."], "caution": "Some of these results are doubtful; see the notes after them.", "structure": {"cell": {"a": 8.363, "b": 5.38, "c": 10.792, "beta": 111.65}, "sites": [["Pb", "2a", 0.1668, 0, 0.1889], ["Pb", "2a", 0.2944, 0.5405, 0.5033], ["Ti", "2a", 0.3492, 0.5441, 0.9555], ["Se", "2a", 0.125, 0.0386, 0.8073], ["Se", "2a", 0.4902, 0.5451, 0.278], ["Cl", "2a", 0.1238, 0.0624, 0.4465], ["O", "2a", 0.0886, 0.5904, 0.2651], ["O", "2a", 0.1228, 0.7686, 0.892], ["O", "2a", 0.1689, 0.2599, 0.9312], ["O", "2a", 0.3246, 0.6095, 0.1293], ["O", "2a", 0.4169, 0.2965, 0.337], ["O", "2a", 0.4414, 0.7715, 0.3701], ["O", "2a", 0.4714, 0.8382, 0.9637], ["F", "2a", 0.3241, 0.4824, 0.7772]], "relaxed_in": "r²SCAN", "starting_structure": "a measured one from the Crystallography Open Database"}, "values": {"lines_allowed_by_symmetry": 81, "strongest_line_cm-1": 816, "strongest_line_percent_of_area": 11, "strongest_line_efficiency_1e-9_per_cm_per_sr": 230, "total_efficiency_1e-9_per_cm_per_sr": 2000, "lines": [{"frequency_cm-1": 35, "symmetry": "A", "area_percent_of_strongest": null, "kinetic_energy_and_motion": "Pb 78%"}, {"frequency_cm-1": 37, "symmetry": "B", "area_percent_of_strongest": null, "kinetic_energy_and_motion": "Pb 76%"}, {"frequency_cm-1": 45, "symmetry": "B", "area_percent_of_strongest": null, "kinetic_energy_and_motion": "Pb 96%"}, {"frequency_cm-1": 47, "symmetry": "A", "area_percent_of_strongest": null, "kinetic_energy_and_motion": "Pb 86%"}, {"frequency_cm-1": 53, "symmetry": "B", "area_percent_of_strongest": 8, "kinetic_energy_and_motion": "Pb 80%"}, {"frequency_cm-1": 53, "symmetry": "A", "area_percent_of_strongest": 12, "kinetic_energy_and_motion": "Pb 50%, O 16%"}, {"frequency_cm-1": 54, "symmetry": "B", "area_percent_of_strongest": 13, "kinetic_energy_and_motion": "Pb 63%, Se 19%"}, {"frequency_cm-1": 57, "symmetry": "A", "area_percent_of_strongest": 40, "kinetic_energy_and_motion": "Pb 82%"}, {"frequency_cm-1": 60, "symmetry": "A", "area_percent_of_strongest": 40, "kinetic_energy_and_motion": "Pb 70%"}, {"frequency_cm-1": 64, "symmetry": "A", "area_percent_of_strongest": 21, "kinetic_energy_and_motion": "Pb 74%"}, {"frequency_cm-1": 72, "symmetry": "A", "area_percent_of_strongest": 7, "kinetic_energy_and_motion": "Se 35%, Pb 30%, O 25%"}, {"frequency_cm-1": 77, "symmetry": "B", "area_percent_of_strongest": 8, "kinetic_energy_and_motion": "F 28%, O 26%, Pb 21%"}, {"frequency_cm-1": 86, "symmetry": "B", "area_percent_of_strongest": 8, "kinetic_energy_and_motion": "Pb 64%, Se 16%"}, {"frequency_cm-1": 90, "symmetry": "B", "area_percent_of_strongest": 9, "kinetic_energy_and_motion": "Pb 42%, O 24%, Cl 16%"}, {"frequency_cm-1": 92, "symmetry": "A", "area_percent_of_strongest": 26, "kinetic_energy_and_motion": "Cl 58%, O 23%"}, {"frequency_cm-1": 92, "symmetry": "A", "area_percent_of_strongest": 12, "kinetic_energy_and_motion": "O 35%, Pb 22%, Se 21%"}, {"frequency_cm-1": 98, "symmetry": "A", "area_percent_of_strongest": 26, "kinetic_energy_and_motion": "O 33%, F 32%, Se 18%"}, {"frequency_cm-1": 98, "symmetry": "B", "area_percent_of_strongest": 9, "kinetic_energy_and_motion": "Cl 67%, Se 15%"}, {"frequency_cm-1": 100, "symmetry": "B", "area_percent_of_strongest": 3, "kinetic_energy_and_motion": "Se 45%, O 30%, Pb 19%"}, {"frequency_cm-1": 106, "symmetry": "A", "area_percent_of_strongest": 13, "kinetic_energy_and_motion": "Se 38%, O 36%"}, {"frequency_cm-1": 113, "symmetry": "B", "area_percent_of_strongest": 3, "kinetic_energy_and_motion": "Cl 34%, O 29%, Se 24%"}, {"frequency_cm-1": 114, "symmetry": "A", "area_percent_of_strongest": 6, "kinetic_energy_and_motion": "O 45%, Se 24%, F 17%"}, {"frequency_cm-1": 120, "symmetry": "B", "area_percent_of_strongest": 3, "kinetic_energy_and_motion": "Cl 53%, O 16%, Se 15%"}, {"frequency_cm-1": 122, "symmetry": "B", "area_percent_of_strongest": 5, "kinetic_energy_and_motion": "O 44%, Se 30%"}, {"frequency_cm-1": 128, "symmetry": "A", "area_percent_of_strongest": 13, "kinetic_energy_and_motion": "Se 30%, Cl 29%, O 28%"}, {"frequency_cm-1": 137, "symmetry": "B", "area_percent_of_strongest": 2, "kinetic_energy_and_motion": "O 31%, Cl 30%, Se 30%"}, {"frequency_cm-1": 140, "symmetry": "A", "area_percent_of_strongest": 18, "kinetic_energy_and_motion": "Cl 58%, Se 18%"}, {"frequency_cm-1": 146, "symmetry": "A", "area_percent_of_strongest": 13, "kinetic_energy_and_motion": "Cl 32%, O 26%, Se 19%"}, {"frequency_cm-1": 146, "symmetry": "B", "area_percent_of_strongest": 4, "kinetic_energy_and_motion": "O 47%, Se 19%, Ti 15%"}, {"frequency_cm-1": 151, "symmetry": "A", "area_percent_of_strongest": 11, "kinetic_energy_and_motion": "O 47%, Se 20%"}, {"frequency_cm-1": 158, "symmetry": "B", "area_percent_of_strongest": 4, "kinetic_energy_and_motion": "F 37%, Se 27%, O 20%"}, {"frequency_cm-1": 160, "symmetry": "A", "area_percent_of_strongest": 8, "kinetic_energy_and_motion": "O 42%, Se 32%"}, {"frequency_cm-1": 164, "symmetry": "B", "area_percent_of_strongest": 4, "kinetic_energy_and_motion": "Se 34%, Cl 28%, O 24%"}, {"frequency_cm-1": 173, "symmetry": "A", "area_percent_of_strongest": 19, "kinetic_energy_and_motion": "Se 35%, O 31%, Ti 15%"}, {"frequency_cm-1": 184, "symmetry": "B", "area_percent_of_strongest": 7, "kinetic_energy_and_motion": "O 54%, F 27%, Se 15%"}, {"frequency_cm-1": 184, "symmetry": "A", "area_percent_of_strongest": 5, "kinetic_energy_and_motion": "O 59%, Se 24%"}, {"frequency_cm-1": 192, "symmetry": "B", "area_percent_of_strongest": 4, "kinetic_energy_and_motion": "O 56%, Cl 20%"}, {"frequency_cm-1": 192, "symmetry": "A", "area_percent_of_strongest": 5, "kinetic_energy_and_motion": "O 50%, Cl 18%"}, {"frequency_cm-1": 202, "symmetry": "B", "area_percent_of_strongest": 5, "kinetic_energy_and_motion": "O 68%, Se 16%"}, {"frequency_cm-1": 207, "symmetry": "A", "area_percent_of_strongest": 18, "kinetic_energy_and_motion": "O 44%, F 35%"}, {"frequency_cm-1": 222, "symmetry": "A", "area_percent_of_strongest": 4, "kinetic_energy_and_motion": "O 50%, F 24%, Ti 18%"}, {"frequency_cm-1": 226, "symmetry": "B", "area_percent_of_strongest": 10, "kinetic_energy_and_motion": "O 60%, F 21%"}, {"frequency_cm-1": 241, "symmetry": "B", "area_percent_of_strongest": 19, "kinetic_energy_and_motion": "O 60%, Ti 16%"}, {"frequency_cm-1": 250, "symmetry": "A", "area_percent_of_strongest": 3, "kinetic_energy_and_motion": "O 67%, Ti 17%"}, {"frequency_cm-1": 257, "symmetry": "B", "area_percent_of_strongest": 9, "kinetic_energy_and_motion": "O 77%"}, {"frequency_cm-1": 259, "symmetry": "A", "area_percent_of_strongest": 11, "kinetic_energy_and_motion": "O 84%"}, {"frequency_cm-1": 293, "symmetry": "B", "area_percent_of_strongest": 2, "kinetic_energy_and_motion": "O 77%, Ti 16%"}, {"frequency_cm-1": 293, "symmetry": "A", "area_percent_of_strongest": 12, "kinetic_energy_and_motion": "O 76%"}, {"frequency_cm-1": 327, "symmetry": "A", "area_percent_of_strongest": 5, "kinetic_energy_and_motion": "O 79%"}, {"frequency_cm-1": 331, "symmetry": "B", "area_percent_of_strongest": 18, "kinetic_energy_and_motion": "Ti 46%, O 42%"}, {"frequency_cm-1": 342, "symmetry": "B", "area_percent_of_strongest": "<1", "kinetic_energy_and_motion": "O 78%"}, {"frequency_cm-1": 351, "symmetry": "A", "area_percent_of_strongest": 2, "kinetic_energy_and_motion": "O 78%"}, {"frequency_cm-1": 357, "symmetry": "B", "area_percent_of_strongest": 2, "kinetic_energy_and_motion": "O 87%"}, {"frequency_cm-1": 370, "symmetry": "A", "area_percent_of_strongest": 10, "kinetic_energy_and_motion": "O 88%"}, {"frequency_cm-1": 388, "symmetry": "B", "area_percent_of_strongest": 1, "kinetic_energy_and_motion": "O 88%"}, {"frequency_cm-1": 405, "symmetry": "A", "area_percent_of_strongest": 44, "kinetic_energy_and_motion": "Ti 46%, O 38%"}, {"frequency_cm-1": 416, "symmetry": "A", "area_percent_of_strongest": 6, "kinetic_energy_and_motion": "O 85%"}, {"frequency_cm-1": 416, "symmetry": "B", "area_percent_of_strongest": 3, "kinetic_energy_and_motion": "O 70%, F 18%"}, {"frequency_cm-1": 428, "symmetry": "B", "area_percent_of_strongest": 21, "kinetic_energy_and_motion": "O 91%"}, {"frequency_cm-1": 429, "symmetry": "A", "area_percent_of_strongest": 11, "kinetic_energy_and_motion": "O 90%"}, {"frequency_cm-1": 458, "symmetry": "B", "area_percent_of_strongest": 13, "kinetic_energy_and_motion": "O 47%, Ti 42%"}, {"frequency_cm-1": 474, "symmetry": "B", "area_percent_of_strongest": 2, "kinetic_energy_and_motion": "O 76%, Se 20%"}, {"frequency_cm-1": 479, "symmetry": "A", "area_percent_of_strongest": 3, "kinetic_energy_and_motion": "O 78%, Se 17%"}, {"frequency_cm-1": 505, "symmetry": "A", "area_percent_of_strongest": 32, "kinetic_energy_and_motion": "F 56%, Ti 30%"}, {"frequency_cm-1": 520, "symmetry": "B", "area_percent_of_strongest": 8, "kinetic_energy_and_motion": "O 40%, F 29%, Ti 27%"}, {"frequency_cm-1": 534, "symmetry": "A", "area_percent_of_strongest": 40, "kinetic_energy_and_motion": "O 87%"}, {"frequency_cm-1": 536, "symmetry": "B", "area_percent_of_strongest": 13, "kinetic_energy_and_motion": "O 57%, Ti 21%"}, {"frequency_cm-1": 559, "symmetry": "A", "area_percent_of_strongest": 15, "kinetic_energy_and_motion": "O 74%"}, {"frequency_cm-1": 650, "symmetry": "A", "area_percent_of_strongest": 5, "kinetic_energy_and_motion": "O 81%, Se 17%; stretches Se–O"}, {"frequency_cm-1": 651, "symmetry": "B", "area_percent_of_strongest": 9, "kinetic_energy_and_motion": "O 77%, Se 19%; stretches Se–O"}, {"frequency_cm-1": 665, "symmetry": "B", "area_percent_of_strongest": 3, "kinetic_energy_and_motion": "O 83%, Se 16%; stretches Se–O"}, {"frequency_cm-1": 675, "symmetry": "A", "area_percent_of_strongest": 8, "kinetic_energy_and_motion": "O 80%, Se 18%; stretches Se–O"}, {"frequency_cm-1": 689, "symmetry": "A", "area_percent_of_strongest": 3, "kinetic_energy_and_motion": "O 81%, Se 18%; stretches Se–O"}, {"frequency_cm-1": 698, "symmetry": "B", "area_percent_of_strongest": "<1", "kinetic_energy_and_motion": "O 84%; stretches Se–O"}, {"frequency_cm-1": 707, "symmetry": "B", "area_percent_of_strongest": 1, "kinetic_energy_and_motion": "O 82%, Se 18%; stretches Se–O"}, {"frequency_cm-1": 765, "symmetry": "A", "area_percent_of_strongest": 3, "kinetic_energy_and_motion": "O 83%; stretches Se–O"}, {"frequency_cm-1": 801, "symmetry": "A", "area_percent_of_strongest": 6, "kinetic_energy_and_motion": "O 90%; stretches Se–O"}, {"frequency_cm-1": 803, "symmetry": "B", "area_percent_of_strongest": 2, "kinetic_energy_and_motion": "O 90%; stretches Se–O"}, {"frequency_cm-1": 815, "symmetry": "B", "area_percent_of_strongest": 4, "kinetic_energy_and_motion": "O 89%; stretches Se–O"}, {"frequency_cm-1": 816, "symmetry": "A", "area_percent_of_strongest": 100, "kinetic_energy_and_motion": "O 90%; stretches Se–O"}, {"frequency_cm-1": 873, "symmetry": "B", "area_percent_of_strongest": "<1", "kinetic_energy_and_motion": "O 91%"}], "optical_modes_by_where_symmetry_allows_them": {"Raman and infrared": "41A + 40B"}, "mean_electronic_permittivity": 4.26}, "ground_state": {"method": "r²SCAN", "program": "dft", "energy_above_hull_meV_per_atom": 0, "magnetic_order": "none"}, "notes_on_the_results": {"notes": ["Its lines under 50 cm⁻¹ aren't counted among the strongest, in the shares or in the efficiencies. They lie close to the laser's own line, and their areas go nearly as the inverse square of an unsure frequency. As calculated, and in percent of the strongest line above 50 cm⁻¹, those areas are 8 at 35, 1 at 37, 2 at 45 and 28 at 47 cm⁻¹.", "In the vibration at 816 cm⁻¹, with the largest move of an atom taken as 0.1 Å, the first-order changes of length include +0.05 to +0.12 Å for Se–O (1.69 to 1.73 Å long, and changing most at 1.69) and −0.04 to 0.00 Å for Ti–O (1.81 to 2.13 Å long, and changing most at 2.09).", "For the three strongest lines above 50 cm⁻¹, the sites with at least 15% of the kinetic energy are: O1 (34%) and O5 (17%) in the A line at 816 cm⁻¹; Ti (46%) and O7 (20%) in the A line at 405 cm⁻¹; Pb2 (47%) and Pb1 (23%) in the A line at 60 cm⁻¹. An element's sites are numbered in the structure's order.", "With a least direct gap of only 2.84 eV in r²SCAN, the Raman strengths are rough, and in our test a gap of 1.2 eV gave ZnO the wrong strongest line. They grow fast as a gap narrows, so any error in the gap shows in them, and a laser of 2.33 eV that is near the real gap, or above it, gives other strengths, by resonance.", "Polar modes are given at their transverse frequencies, with only the Raman area that is scattered within about 15 cm⁻¹ of those. Their longitudinal and oblique waves scatter at other frequencies, up to 892 cm⁻¹, and are left out of the lines, the total and the shares."]}, "run_times": {"this_property": ["r²SCAN DFPT Γ-point phonons, permittivity and Born charges with their ground state (28 atoms, 36 k-points, further k-points of its own for the field's response): 1.8 min on 16 vCPUs (AMD EPYC).", "r²SCAN DFPT Raman tensors and χ⁽²⁾ with their ground state (28 atoms, 45 k-points, further k-points of its own for the field's response): 6.2 min on 16 vCPUs (Intel Xeon).", "Together these used 2.1 vCPU-hours."]}}